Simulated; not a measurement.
{"formula": "U(PO4)(OH)", "space_group": "Cmce", "property": "refractive index and optical absorption", "method": {"name": "r²SCAN+U by independent particles, moved to HSE06's gap, without excitons, local fields, phonons or spin–orbit coupling", "program": "dft", "known_error": "We have no test on magnets, and in our tests on 54 other crystals with direct gaps over 1.2 eV, it missed the refractive index measured below the gap by 3% on average."}, "notes": ["In a magnet one shift for all transitions is crude, and those within an ion's own shell, which colour many such crystals, are missing. With uranium, spin–orbit coupling could lower the edge by anything from almost nothing to about 1.2 eV, and no value from this spectrum is corrected for that. If p, d or f levels of uranium form a band edge, spin–orbit coupling mixes them, which can brighten a weak or forbidden transition, though not one that parity forbids, and can shrink the spread between polarisations. r²SCAN+U misplaces the f levels of uranium, so the transitions from or to them are unreliable.", "Spin–orbit coupling, which is left out, splits a partly filled f shell, and may change the gap and this spectrum markedly.", "The onsets share the error of HSE06's gap. We have no test on such magnets, and in our tests on four magnetic dioxides of actinides HSE06 missed the measured gap by 0.3 eV on average.", "The remaining notes are on the crystal's structure and ground state.", "The ground state's moments on uranium are the spins alone, without the orbital moments that spin–orbit coupling brings. The real moments on uranium, and their order, may be quite different, or they may vanish.", "In our tests on UO₂, CeO₂ and CeF₃, the gap in r²SCAN+U was about 1 to 3 eV too narrow (against the measured gaps in Chen and Kaltsoyannis, J. Phys. Chem. C 126, 11426, 2022; Lukens et al., Chemical Science, 2023; and Itoh et al., Journal of Luminescence, 2009).", "With spin–orbit coupling a gap in r²SCAN+U is usually too narrow, so it needn't be nearer the real one than the gap without.", "r²SCAN+U can choose the wrong magnetic order, or give one to a crystal that really has none."], "caution": "The crystal's structure or ground state is in some doubt; see the notes after the results.", "structure": {"cell": {"a": 7.013, "b": 9.208, "c": 12.359}, "sites": [["U", "8f", 0, 0.1904, 0.0679], ["H", "8f", 0, 0.1007, 0.8366], ["P", "8f", 0, 0.0923, 0.3623], ["O", "8f", 0, 0.0621, 0.9094], ["O", "8f", 0, 0.0718, 0.6405], ["O", "8f", 0, 0.1571, 0.2489], ["O", "16g", 0.1723, 0.1551, 0.427]], "relaxed_in": "r²SCAN+U (U = 1 eV on uranium)", "starting_structure": "a measured one from the Crystallography Open Database"}, "values": {"refractive_index_at_long_wavelengths": 1.77, "electronic_permittivity": 3.14, "refractive_index_at_589_nm": 1.8, "refractive_index_at_589_nm_by_polarisation": {"along a": 1.76, "along b": 1.82, "along c": 1.82}, "birefringence_at_long_wavelengths": 0.059, "birefringence_at_589_nm": 0.063, "abbe_number": 40, "onset_of_direct_absorption_at_1_per_μm_eV": 3.35, "onset_above_band_gap_eV": 0.09, "onset_of_direct_absorption_at_10_per_μm_eV": 5.7, "direct_absorption_at_589_nm_per_μm": 0, "efficiency_of_an_ideal_solar_cell_0.5_μm_thick_by_direct_absorption_percent": 1.3}, "ground_state": {"method": "r²SCAN+U", "program": "dft", "energy_above_hull_meV_per_atom": 0, "magnetic_order": "antiferromagnetic"}, "notes_on_the_results": {"notes": ["Every transition is moved up by 1.52 eV, which makes the least direct gap 3.27 eV, as in HSE06. That is also its band gap, to within 0.02 eV.", "The transition across r²SCAN+U's least direct gap is forbidden or nearly so: its Kane energy 2|p|²/m is under 0.01 eV. No transition at that point up to 3.0 eV higher has a mean Kane energy of 1 eV.", "Some polarisation reaches 1 per μm at 3.33 eV, and at 3.67 eV all of them do, a spread of 0.34 eV. By axis, it is first reached at 3.67 eV along a, 3.33 eV along b and 3.38 eV along c. In between, the strongest absorption falls back to 0.21 per μm, at 3.51 eV.", "Up to 10 eV, the mean ε₂, smoothed by 0.1 eV, has peaks of 0.18 at 3.8 eV, 0.21 at 4.5 eV, 0.71 at 5.7 eV and 2.4 at 6.9 eV.", "The remaining notes are on the crystal's structure and ground state.", "The ground state's band edges weren't searched for again with spin–orbit coupling, so its gap with that may be too wide."]}, "run_times": {"this_property": ["HSE06 single point with band energies, 2 runs (64 atoms, 12 k-points, bands at 7 k-points, spin-polarised): 22 to 30 min each on 32 vCPUs (Intel Xeon).", "PBEsol+U single point, 2 runs (64 atoms, 4 k-points, spin-polarised): 1.8 to 2.3 min each on 4 vCPUs (Intel Xeon).", "PBEsol+U search for the lowest filling of the orbitals (64 atoms, 4 k-points, spin-polarised, light settings): 11 min on 4 vCPUs (Intel Xeon).", "r²SCAN+U single point with independent-particle optics, 2 runs (64 atoms, 48 k-points, spin-polarised): 2.5 min (1 k-point for the optics, 183 empty bands) and 70 min (273 empty bands, k·p interpolation between the k-points) on 16 vCPUs (Intel Xeon).", "Together these used 48 vCPU-hours."]}}